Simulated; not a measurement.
{"formula": "Sr2Pd3AsP2", "space_group": "Immm", "property": "plasma frequency and Fermi velocity", "method": {"name": "r²SCAN", "program": "The DFT code and BoltzTraP2 26.3.1", "known_error": "In our tests on 28 metals, its plasma frequencies missed the measured ones by 13% in the median and were mostly too high, most of all in the magnets Fe and FeSn, at 1.7 and 2.6 times the measured."}, "notes": ["BoltzTraP2 interpolated the bands from 6951 irreducible k-points. The sums over the Fermi surface are at 300 K, without spin–orbit coupling. The plasma frequency is Drude's, unscreened. All electrons are taken to have one mean free path λ, which isn't calculated. Correlations that make electrons heavier are left out."], "structure": {"cell": {"a": 4.238, "b": 4.283, "c": 34.831}, "sites": [["Sr", "4i", 0, 0, 0.1792], ["Sr", "4j", 0.5, 0, 0.0746], ["Pd", "2a", 0, 0, 0], ["Pd", "2c", 0.5, 0.5, 0], ["Pd", "4j", 0.5, 0, 0.251], ["Pd", "4j", 0.5, 0, 0.3856], ["As", "4j", 0.5, 0, 0.4577], ["P", "4i", 0, 0, 0.2877], ["P", "4i", 0, 0, 0.3525]], "relaxed_in": "r²SCAN", "starting_structure": "a calculated one, made by putting other elements into a structure from the Materials Project or the Crystallography Open Database and relaxing it with the learned potential PET-OMat"}, "values": {"plasma_frequency_eV": 3.03, "rms_fermi_velocity_1e5_m_per_s": 4.93, "resistivity_times_mean_free_path_1e-16_ohm_m2": 28.2, "lowest_plasma_frequency_eV": 1.95, "highest_plasma_frequency_eV": 3.58, "resistivity_times_mean_free_path_along_best_axis_1e-16_ohm_m2": 21.0, "resistivity_times_mean_free_path_along_worst_axis_1e-16_ohm_m2": 60.4}, "ground_state": {"method": "r²SCAN", "program": "dft", "energy_above_hull_meV_per_atom": 2, "magnetic_order": "none"}, "notes_on_the_results": {"notes": ["The plasma frequency is 3.58 eV along a, 3.32 along b and 1.95 along c, with a root mean square of 3.03. On their own k-mesh, these sums have 0.29 states per eV and atom at the Fermi level.", "The resistivity times λ is 21.0 × 10⁻¹⁶ Ω m² along a, 23.8 along b and 60.4 along c, with a harmonic mean of 28.2."]}, "run_times": {"this_property": ["r²SCAN single point with band energies, 20 runs (16 atoms, 160 k-points): from 25 s (bands at 57 k-points) to 70 s (bands at 868 k-points) on 16 vCPUs (AMD EPYC), summing to 17 min.", "BoltzTraP2, band interpolation and Boltzmann transport, 5 runs (16 atoms, 7 bands): from 2 s (57 irreducible k-points) to 36 s (2,403 irreducible k-points) on 4 vCPUs (AMD EPYC), summing to 51 s.", "BoltzTraP2, band interpolation and Boltzmann transport (16 atoms, 7 bands, 6,951 irreducible k-points): 2.6 min on 32 vCPUs (AMD EPYC).", "Together these used 6.0 vCPU-hours."]}}